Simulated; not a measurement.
{"step": "Si–H + H in a bond of the channel → bare Si + H₂, in a cell of charge +1", "site": "a dangling bond on Si, backed by two Si and one Ge (a model of the Pb1 centre)", "place": "1.0 Å into the Si₀.₇₅Ge₀.₂₅ from interface 1, strained Si₀.₇₅Ge₀.₂₅(001) under SiO₂", "stack": "SiO₂ on strained Si₀.₇₅Ge₀.₂₅(001)", "series": ["H that takes the H off one passivated site (at H109, a dangling bond on Si, backed by two Si and one Ge (a model of the Pb1 centre)) in a stack of SiO₂ on strained Si₀.₇₅Ge₀.₂₅(001), by that H", "the step X–H + H in a bond of the channel → bare X + H₂, in a cell of charge +1 (X is the site's own atom), at the dangling bonds in a stack of SiO₂ on strained Si₀.₇₅Ge₀.₂₅(001)", "X–H + H in a bond of the channel → bare X + H₂, in a cell of charge +1 (X is the site's own atom), at the dangling bond that H109 leaves in a stack of SiO₂ on Si(001) (model 3), and in stacks of the same bonding, by the channel's share of Ge"], "model": "The clean cell has 208 atoms and is 10.9 × 10.9 Å in the plane. It repeats 18 Å of Si₀.₇₅Ge₀.₂₅ and 12 Å of amorphous SiO₂, with no vacuum. In the plane the Si₀.₇₅Ge₀.₂₅ has r²SCAN's lattice constant of Si (a = 5.444 Å). The alloy is ordered, but its atoms that bond to the film's anions are all Si, and so are those that bear H. Its band edges are those of a 16-atom cell of another order, which in r²SCAN lay within 0.06 eV (about 10% of the gap) of the mean of six random 64-atom ones. The film is one small, fully bonded network of about 2.2 g/cm³, which stands in for the glass. The channel's atoms with one, two and three bonds to O number 2, 5 and 2 at interface 1, and 2, 5 and 0 at interface 2. The cell has the bonds of a model of SiO₂ on Si(001). That is one of 48 networks that were annealed by switching bonds under a model of springs, with six H atoms on chosen sorts of site. The learned potential PET-MAD relaxed the lowest, and r²SCAN chose among eight for a low energy, a clean gap, a small field in the channel and a usual density. The cell was aged until 47 anneals and pushes with PET-MAD proposed nothing that r²SCAN put 0.01 eV lower. r²SCAN then relaxed its atoms and its period. A real interface has many local structures, and this is only one. The disorder of so small a cell leaves a built-in field of about 0.5 V/nm in the film, in HSE06, which shifts its levels with depth. The alloy's order has two planes of pure Si and two of half Ge in turn, which a trend with depth will follow. The three planes beside interface 2 have no Ge.", "method": "Plane-wave PAW DFT in our DFT code, with waves that fade out about a cutoff of 510 eV and end at 561, the one k-point (¼, ¼, ¼) and 0.01 eV of Gaussian smearing. A model of springs sketched routes for this step, with its possible partners and the sides from which they meet. A learned potential followed those, and proposed 4 routes. The meta-GGA r²SCAN took a single point at each one's top, and relaxed the ends of each, with all atoms free in a fixed lattice. It ran a climbing-image nudged elastic band of five inner images on 2 of them, and the one with about the lowest top is given, with a preference for the named bonds and for low ends. The screened hybrid HSE06 then relaxed that route's ends and band again. The values in the double range-separated hybrid HISS are single points on HSE06's structures. A charge's periodic images are removed by this study's own solution of Komsa and Pasquarello's model for layered dielectrics. A band edge is the bulk's in the same functional, lined up by the potential in its layer. Every functional's start, top and end were solved with a search for lower electronic states. This is one step at one site of one model, and another mechanism can be lower. The energies have no vibrations, tunnelling or temperature.", "known_errors": "Against 10 measured activation energies of H₂'s reaction with dangling bonds and of the H's loss, with zero-point terms, HSE06 was 0.35 eV off on average (16% of their size). That missed our marks, but beat predicting no change between like cases. The others' mean misses were: HISS 0.36 eV (17%), r²SCAN 0.39 eV (18%). At the Si and Ge of a channel, its barriers counted from H₂ in the gas were on average 0.33 eV too low (21%), and its energies to free an H atom 0.48 eV too high (18%). Some of the measured barriers count from H₂ dissolved in the oxide, which could move that first error by 0.1 eV (6%) either way. Those are all in Si, SiGe, SiC or SiO₂, and no other material's, passivant's or step's energy was checked. In 162 cases drawn at random, a wider search from another seed found a top over 0.1 eV lower in r²SCAN for 11, by up to 1.05 eV (65% of its barrier). In 124 cases, VASP's r²SCAN barrier on the same structures differed by 0.01 eV on average (0.9%). A site alone was relaxed once from the clean stack's structure, with no search for lower forms. ", "notes": ["In HSE06 the end's H₂ is stretched, so it is bound to the site and not free.", "In r²SCAN the program warned that an end may lie above its minimum, which would make the barrier from it too low.", "In r²SCAN another route's start, with the reactants placed otherwise, lies 0.70 eV under this one's, so the barrier from there is that much higher.", "The two paths differ in whether Si102–H210 changes, so some of the functionals' spread may come from that."], "conventions": "The reaction energy is the end's less the start's. Each is this route's own local minimum, with the reactants or the products side by side, and their lowest form can lie well under it. Atoms keep their numbers in the clean stack, but for added ones and the site's own H, which follow those, and z runs across the layers. Each near atom is given in one periodic image, so a bond may cross the cell's edge. An IAO charge is an atom's charge in our DFT code's intrinsic atomic orbitals. This thin cell's gap is wider than the bulk's, so it can hold a carrier on atoms that it would leave in a thick layer.", "bonds_in_HSE06": {"broken": ["Ge91–H210", "Si102–H209"], "formed": ["Ge91–Si102", "H209–H210"]}, "barrier_eV": {"HSE06": 0.68, "HISS": 0.8, "r²SCAN": 0.69}, "reverse_barrier_eV": {"HSE06": 0.5, "HISS": 0.56, "r²SCAN": 0.53}, "reaction_energy_eV": {"HSE06": 0.18, "HISS": 0.24, "r²SCAN": 0.16}, "eV over the neutral dangling bond alone, H₂ in the gas and a hole at the valence edge of Si₀.₇₅Ge₀.₂₅": {"start": {"HSE06": 0.12, "HISS": -0.08, "r²SCAN": 0.37}, "top": {"HSE06": 0.8, "HISS": 0.72, "r²SCAN": 1.06}, "end": {"HSE06": 0.31, "HISS": 0.15, "r²SCAN": 0.53}}, "agreement_of_the_functionals": {"spread_of_the_barrier": "0.12 eV, or 18% of HSE06's barrier", "all_give_the_reaction_energy_one_sign": true}, "paths": {"HSE06": {"distance_along_it_angstrom": [0.0, 0.55, 1.15, 1.53, 2.01, 2.38, 2.79], "uncorrected_energy_eV": [0.0, 0.13, 0.67, 0.4, 0.23, 0.18, 0.17], "lengths_angstrom": {"Si88–H210": [3.21, 3.3, 3.62, 3.9, 4.28, 4.58, 4.9], "Ge91–Si102": [2.97, 2.73, 2.48, 2.38, 2.35, 2.35, 2.34], "Ge91–H210": [1.71, 1.68, 2.04, 2.41, 2.78, 2.99, 3.22], "Si102–H209": [1.47, 1.47, 1.57, 1.73, 1.83, 1.88, 1.93], "H209–H210": [2.19, 1.85, 1.15, 0.83, 0.8, 0.79, 0.79]}}, "r²SCAN": {"distance_along_it_angstrom": [0.0, 1.09, 2.54, 3.53, 4.37, 6.01, 7.36], "uncorrected_energy_eV": [0.0, 0.68, 0.22, 0.28, 0.21, 0.16, 0.18], "lengths_angstrom": {"Si88–H210": [3.23, 3.65, 4.96, 4.86, 5.47, 5.25, 5.85], "Ge91–Si102": [3.0, 2.47, 2.34, 2.33, 2.32, 2.31, 2.31], "Ge91–H210": [1.71, 2.06, 3.26, 3.35, 3.89, 3.38, 4.03], "Si102–H209": [1.48, 1.57, 1.96, 2.06, 2.44, 3.07, 2.74], "Si102–H210": [1.59, 1.6, 1.88, 2.05, 2.37, 2.66, 2.95], "H209–H210": [2.22, 1.14, 0.78, 0.76, 0.75, 0.74, 0.74]}}}, "hydrogen's_vibrations_in_r²SCAN": {"moving_atoms_with_all_others_held": ["H209", "H210"], "harmonic_modes_per_cm": {"start": [414, 557, 682, 1028, 1767, 2238], "top": ["1039i", 484, 638, 816, 1702, 1910], "end": [205, 264, 295, 390, 556, 4373]}, "zero_point_energy_to_add_eV": {"barrier": {"H": -0.07, "D": -0.05}, "reverse_barrier": {"H": -0.033, "D": -0.023}, "reaction_energy": {"H": -0.037, "D": -0.026}}}, "rates": {"about": "Estimates as (kT/h) exp(−barrier/kT), with any zero-point term above, and with no entropy or tunnelling. They are for atoms that already lie as at that end, so the supply of a reactant isn't in them. A barrier under 0.15 eV has none, nor has a path with no top between its ends, or an end that is held or that lies over a dip. The isotope ratio is from the harmonic partition functions of the modes above. An error of 0.1 eV is a factor of 18 at 125 °C, and of 6 at 400 °C.", "forward at 125 °C": {"log10_per_second": {"HSE06": 5.2, "HISS": 3.7, "r²SCAN": 5.1}, "spread_in_decades": 1.5, "rate_over_that_with_D_for_every_moving_H": 2.0}, "forward at 400 °C": {"log10_per_second": {"HSE06": 8.6, "HISS": 7.7, "r²SCAN": 8.5}, "spread_in_decades": 0.9, "rate_over_that_with_D_for_every_moving_H": 1.7}, "reverse at 125 °C": {"log10_per_second": {"HSE06": 7.0, "HISS": 6.2, "r²SCAN": 6.6}, "spread_in_decades": 0.8, "rate_over_that_with_D_for_every_moving_H": 2.5}, "reverse at 400 °C": {"log10_per_second": {"HSE06": 9.7, "HISS": 9.2, "r²SCAN": 9.4}, "spread_in_decades": 0.5, "rate_over_that_with_D_for_every_moving_H": 2.2}}, "electrons_in_HSE06": {"gap of Si₀.₇₅Ge₀.₂₅, eV": 0.91, "start": {"iao_charges": {"H209": -0.04, "H210": -0.06, "Si102": 0.17, "Si88": 0.03, "Ge91": 0.03}, "localised orbitals over the valence edge of Si₀.₇₅Ge₀.₂₅": [{"eV": 1.08, "spin": "both", "filling": 0.0, "largest_shares": {"Ge91": 0.12, "Si102": 0.05, "H210": 0.04, "Si75": 0.03}}]}, "top": {"iao_charges": {"H209": 0.03, "H210": 0.15, "Si102": 0.07, "Si88": 0.04, "Ge91": -0.17}}, "end": {"iao_charges": {"H209": 0.12, "H210": 0.08, "Si102": 0.14, "Si88": 0.04, "Ge91": -0.2}, "localised orbitals over the valence edge of Si₀.₇₅Ge₀.₂₅": [{"eV": 1.09, "spin": "both", "filling": 0.0, "largest_shares": {"Si102": 0.14, "Si81": 0.03, "Si86": 0.03, "Si76": 0.03}}]}}, "ends_in_HSE06": {"start": [{"atom": "H209", "bonds_angstrom": {"Si102": 1.475}}, {"atom": "H210", "bonds_angstrom": {"Si102": 1.587, "Ge91": 1.709}, "bond_angles_degrees": [128.9]}, {"atom": "Si102", "bonds_angstrom": {"H209": 1.475, "H210": 1.587, "Si94": 2.319, "Si97": 2.333}, "bond_angles_degrees": [91.1, 102.0, 112.4, 116.0, 116.1, 116.4]}, {"atom": "Si88", "bonds_angstrom": {"Si80": 2.352, "Si75": 2.363, "Si96": 2.364, "Ge91": 2.39}, "bond_angles_degrees": [100.9, 106.1, 110.3, 112.0, 112.8, 113.9]}, {"atom": "Ge91", "bonds_angstrom": {"H210": 1.709, "Si81": 2.37, "Si99": 2.389, "Si88": 2.39}, "bond_angles_degrees": [93.9, 101.8, 107.8, 111.5, 116.6, 122.3]}], "end": [{"atom": "H209", "bonds_angstrom": {"H210": 0.789}}, {"atom": "H210", "bonds_angstrom": {"H209": 0.789}}, {"atom": "Si102", "bonds_angstrom": {"Si94": 2.317, "Ge91": 2.341, "Si97": 2.355}, "bond_angles_degrees": [114.7, 115.1, 120.1]}, {"atom": "Si88", "bonds_angstrom": {"Si80": 2.35, "Si75": 2.36, "Si96": 2.362, "Ge91": 2.393}, "bond_angles_degrees": [105.2, 107.1, 109.7, 111.0, 111.2, 112.3]}, {"atom": "Ge91", "bonds_angstrom": {"Si102": 2.341, "Si99": 2.387, "Si88": 2.393, "Si81": 2.402}, "bond_angles_degrees": [85.7, 103.0, 111.6, 114.6, 116.3, 119.3]}]}, "near_atoms_in_HSE06_angstrom": {"start": {"H210": [0.12, 0.06, -0.59], "H209": [-0.7, -1.18, 1.02], "Si102": [-0.24, -1.47, -0.36], "Ge91": [1.04, 0.77, -1.84], "O191": [-0.6, 1.55, 1.71], "O152": [-2.67, -0.36, 1.68], "Si99": [2.58, 1.81, -0.33], "O190": [1.78, 2.37, 0.95], "Si125": [-2.18, 1.18, 1.94], "Si97": [1.55, -2.91, 0.02], "Si94": [-1.86, -2.23, -1.83], "Si88": [-0.61, 2.01, -3.03], "O108": [3.02, -2.23, -0.01], "O208": [3.72, 0.77, 0.18], "Si81": [2.23, -0.87, -3.07], "O197": [1.04, -3.67, 1.34], "Si96": [-1.96, 3.38, -1.65], "O177": [1.39, -2.24, 3.43], "Si123": [-3.89, -1.43, 1.64], "O171": [-3.39, -2.81, 0.95], "O107": [1.78, -4.0, -1.15], "Si138": [0.75, -3.62, 2.93], "Si80": [-1.88, 0.57, -4.4], "Si86": [-0.58, -3.59, -3.23], "O173": [-0.84, -3.67, 3.28], "Si75": [0.74, 3.28, -4.49]}, "top, those over 0.1 Å from the start": {"H210": [0.0, 0.0, 0.0], "H209": [-0.52, -0.79, 0.64], "Si102": [-0.11, -1.42, -0.74], "Ge91": [0.94, 0.62, -1.71], "O152": [-2.57, -0.41, 1.65], "O197": [0.97, -3.57, 1.34]}, "end, those over 0.1 Å from the start": {"H210": [-0.11, -0.88, 0.97], "H209": [-0.88, -1.06, 0.88], "Si102": [-0.01, -1.33, -0.82], "Ge91": [0.92, 0.63, -1.68], "O152": [-2.57, -0.42, 1.63], "O197": [0.91, -3.5, 1.33], "O107": [1.79, -4.09, -1.07]}}, "other_routes_in_r²SCAN": ["Its top lies 0.03 eV over the given one's."], "run_times": ["r²SCAN relaxation in our DFT code (208 atoms): 37 s on 16 vCPUs (AMD EPYC).", "r²SCAN single point with a search for lower states in our DFT code, 5 runs (207 to 209 atoms): 93 to 180 s each on 16 vCPUs (AMD EPYC, AMD EPYC 9R45).", "sketches of the reaction's routes from a model of springs: 5 s on 2 vCPUs (AMD EPYC).", "searches for saddles and their ends with a learned potential, and not DFT (209 atoms): 88 s on one shared H100.", "r²SCAN single point in our DFT code, 4 runs (209 atoms): 26 to 52 s each on 16 vCPUs (AMD EPYC, Intel Xeon).", "r²SCAN relaxation of a reaction's end in our DFT code, 9 runs (207 to 209 atoms): 69 to 357 s each on 16 vCPUs (AMD EPYC, Intel Xeon).", "r²SCAN elastic band in our DFT code, 2 runs (209 atoms): 931 to 2,396 s each on 16 vCPUs (Intel Xeon).", "HSE06 relaxation in our DFT code (208 atoms): 221 s on 16 vCPUs (AMD EPYC).", "HSE06 single point with a search for lower states in our DFT code, 2 runs (207 to 208 atoms): 30 to 34 s each on one H100.", "HSE06 relaxation of a reaction's end in our DFT code, 2 runs (209 atoms): 304 to 1,168 s each on 16 vCPUs (AMD EPYC 9755, Intel Xeon 6975P-C).", "HSE06 elastic band in our DFT code (209 atoms): 1,653 s on 32 vCPUs (AMD EPYC).", "HSE06 single point with a search for lower states in our DFT code, 3 runs (209 atoms): 496 to 974 s each on 32 vCPUs (AMD EPYC, Intel Xeon).", "HSE06 relaxation of a reaction's end in our DFT code (207 atoms): 23 s on one H200.", "HISS single point with a search for lower states in our DFT code, 3 runs (209 atoms): 470 to 518 s each on 32 vCPUs (AMD EPYC).", "HISS single point with a search for lower states in our DFT code, 2 runs (207 to 208 atoms): 44 to 58 s each on one H200.", "r²SCAN displacements of hydrogen in our DFT code, 3 runs (209 atoms): 257 to 387 s each on 16 vCPUs (AMD EPYC, Intel Xeon 6975P-C)."]}